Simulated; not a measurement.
{"formula": "CoP", "space_group": "Pnma", "property": "electric field gradients and quadrupole couplings", "method": {"name": "r²SCAN", "program": "dft", "known_error": "In our tests on 74 crystals, none a known magnet or with a U, 83 quadrupole couplings lay typically 10% from the measured ones, but small ones can be far off, and in four salts with nearly degenerate d orbitals Fe's Mössbauer splittings were mostly 1.6 to 3 times too large."}, "notes": ["The gradients are for atoms at rest. Vzz is the tensor's principal value of largest size. A coupling is the size of eQVzz/h, for the isotope's tabulated quadrupole moment Q (Stone, IAEA, INDC(NDS)-0833, 2021).", "The gradients are those of the magnetic state, whose order, uneven filling of the orbitals or slight distortion can give a site a gradient or an asymmetry that the structure's symmetry forbids. Where it makes a site's atoms differ, the largest is given. An NQR line leaves out the hyperfine field of that order, which would split it."], "caution": "Some of these results are doubtful; see the notes after them.", "values": {"sites": {"Co": {"Vzz_1e21_V_per_m2": 0.63, "asymmetry": 0.1, "Vzz_axis": "at 69° to its shortest bond (to P)", "isotope": "59Co", "quadrupole_coupling_size_MHz": 6.36, "highest_NQR_line_MHz": 1.36}, "P": {"Vzz_1e21_V_per_m2": 4.59, "asymmetry": 0.89}}}, "structure": {"cell": {"a": 5.004, "b": 3.259, "c": 5.546}, "sites": [["Co", "4c", -0.0016, 0.25, 0.2014], ["P", "4c", 0.1923, 0.25, 0.581]], "relaxed_in": "r²SCAN", "starting_structure": "a measured one from the Crystallography Open Database"}, "ground_state": {"method": "r²SCAN", "program": "dft", "energy_above_hull_meV_per_atom": 0, "magnetic_order": "ferromagnetic"}, "notes_on_the_results": {"notes": ["By Löwdin's projections, Co's d orbitals hold 8.00 electrons, and dxy + dx²−y² − (dxz + dyz)/2 − dz² is +0.03, with z along the axis of Vzz. These counts move charge from anions to cations, so they compare only between sites with like neighbours, and to about 0.03 electron. A positive imbalance makes Vzz more positive, but uneven p orbitals, which aren't counted, often outweigh it.", "At P, a coarser mesh of k-points may change the gradient by up to a quarter, or by 0.04 × 10²¹ V/m² where it is small.", "Where the asymmetry is near 1, Vzz's sign and axis say little.", "The remaining notes are on the crystal's structure and ground state.", "Learned potentials relaxed some other structures of this formula and put them higher, and DFT didn't calculate them, so one may still be lower.", "DFT often gives a metal weak moments that the real one lacks, so this one's may not be real."]}, "run_times": {"this_property": ["r²SCAN single point with electric field gradients, 2 runs (8 atoms, spin-polarised): 22 s (2,016 k-points) and 42 s (4,356 k-points) on 16 vCPUs (AMD EPYC).", "r²SCAN single point (8 atoms, 1,152 k-points, spin-polarised): 31 s on 16 vCPUs (AMD EPYC).", "Together these used 25 vCPU-minutes."]}}